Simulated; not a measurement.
{"formula": "SrGa12O19", "space_group": "P6_3/mmc", "property": "spin–orbit splittings at the band edges", "method": {"name": "r²SCAN with spin–orbit coupling", "program": "dft", "known_error": "In our tests on 11 semiconductors with no atom heavier than tellurium, r²SCAN's split-off energies were typically 5% under the measured ones (in Carrier and Wei, arXiv:cond-mat/0403409), while its gaps are usually too narrow, and its spin splittings have had only one test against measurement (Sakano et al., arXiv:1205.3005)."}, "notes": ["The bands, and so the gap, were made self-consistent with spin–orbit coupling, with no atom moved.", "The crystal has an inversion, which with time reversal keeps every level twofold, so no band's spins are split.", "The remaining notes are on the crystal's structure and ground state.", "The gap in r²SCAN is typically 20 to 30% too narrow, by our tests."], "structure": {"cell": {"a": 5.799, "c": 22.78}, "sites": [["Sr", "2c", "1/3", "2/3", 0.25], ["Ga", "2a", 0, 0, 0], ["Ga", "2b", 0, 0, 0.25], ["Ga", "4f", "1/3", "2/3", 0.5273], ["Ga", "4f", "1/3", "2/3", 0.69], ["Ga", "12k", 0.1681, 0.3362, 0.1095], ["O", "4e", 0, 0, 0.1501], ["O", "4f", "1/3", "2/3", 0.0553], ["O", "6h", 0.8177, 0.6354, 0.25], ["O", "12k", 0.1554, 0.3108, 0.5526], ["O", "12k", 0.4955, 0.991, 0.1502]], "relaxed_in": "r²SCAN", "starting_structure": "a calculated one from the Materials Cloud three-dimensional crystals database, as copied in the data set Massive Atomic Diversity"}, "values": {"r²SCAN_gap_without_the_coupling_eV": 2.89, "r²SCAN_gap_with_the_coupling_eV": 2.9, "valence_top_at": "Γ", "conduction_bottom_at": "Γ", "valence_spin_splitting_meV": 0, "valence_spin_splitting_coefficient_α_eV_Å": 0, "conduction_spin_splitting_meV": 0, "conduction_spin_splitting_coefficient_α_eV_Å": 0}, "ground_state": {"method": "r²SCAN", "program": "dft", "energy_above_hull_meV_per_atom": 0, "magnetic_order": "none"}, "notes_on_the_results": {"notes": ["Without the coupling, neither edge is a threefold level that lies clear of the other bands, so no split-off energy is given."]}, "run_times": {"this_property": ["r²SCAN+SOC single point with band energies (64 atoms, 16 k-points, with a search for the band edges): 52 min on 16 vCPUs (Intel Xeon)."]}}